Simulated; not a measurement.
{"formula": "Ag7Te", "space_group": "Fm-3m", "property": "Bader charges", "method": {"name": "r²SCAN, with Bader's analysis of the density", "program": "our DFT code", "known_error": "In our tests on over 100 crystals, our DFT code's and VASP's mean charges of an element differed by 0.01 e in the median, and by about 0.3 e at most, in perchlorates, where our DFT code's match a calculation with all the electrons."}, "notes": ["Sites are numbered by element in the order of the structure's list, and are given only where an element's atoms differ by 0.05 e or more.", "A Bader charge is not an oxidation state: in a salt it's usually smaller, and in an alloy it also counts how the atoms share the space.", "Our own script averages the atoms' charges, and gives any maximum of the density on a bond between two like atoms of a non-metal or metalloid to those atoms.", "Electrons between the atoms, as in an electride, count as an atom's unless the density has a maximum there.", "The values leave out spin–orbit coupling."], "values": {"mean_charges_e": {"Ag": 0.01, "Te": -0.09}, "charges_of_unlike_sites_e": {"Ag1": -0.06, "Ag2": 0.02}, "mean_basin_volumes_Å3": {"Ag": 18.1, "Te": 23.1}}, "structure": {"cell": {"a": 8.435}, "sites": [["Ag", "4a", 0, 0, 0], ["Ag", "24d", 0, 0.25, 0.25], ["Te", "4b", 0.5, 0.5, 0.5]], "relaxed_in": "r²SCAN", "starting_structure": "a calculated one from the Alexandria database"}, "ground_state": {"method": "r²SCAN", "program": "our DFT code", "energy_above_hull_meV_per_atom": 116, "magnetic_order": "none"}, "run_times": {"this_property": ["Our DFT code, r²SCAN single point with Bader charges (8 atoms, 9×9×9 k-mesh): 12 s on 4 vCPUs (AMD EPYC)."]}}